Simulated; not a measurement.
{"formula": "RbH2I3O9", "space_group": "P1", "property": "surface energy and band edges", "of": {"face": "(0 0 1)", "terminations": ["O (out of HO2), with H at 0.29 Å beneath it as cut", "HO (out of HO2), with O at 0.55 Å beneath it as cut"]}, "method": {"name": "r²SCAN on a slab, with HSE06 for the band edges that are marked so", "program": "dft", "known_error": "In our tests on ten faces, ionisation energies were on average 0.4 eV off in HSE06 and 0.8 in r²SCAN, and up to 1.1 and 1.7 too low (MgO), and seven faces' affinities 0.3 and 0.4 eV off on average, and up to 0.9 and 1.2; the surface energy is untested."}, "notes": ["The band edges are the crystal's own, and leave out the face's states in the gap, which either side may hold.", "The cut shares one plane's atoms unevenly between the two sides, and a face that ends in a whole plane can have very different values.", "The cut breaks 3.5 Rb–O (2.88 to 2.93 Å) bonds per nm², besides 3.5 H–O (1.63 to 1.75 Å) contacts, for the two new faces together.", "The slab's two sides differ, so its energy and stress are their means, and any pair of numbers is in the order of the terminations.", "The slab is bare and stoichiometric. A learned potential (PET-OMat) chose its cut and starting positions, from which r²SCAN relaxed it, with its middle held. A reconstruction may have been missed.", "The values leave out spin–orbit coupling.", "The remaining notes are on the crystal's structure and ground state.", "The gap in r²SCAN is typically 20 to 30% too narrow, by our tests."], "caution": "Some of these results are doubtful; see the notes after them.", "structure": {"cell": {"a": 7.482, "b": 7.591, "c": 8.245, "alpha": 77.96, "beta": 85.04, "gamma": 82.76}, "sites": [["Rb", "1a", 0, 0, 0], ["Rb", "1a", 0.2767, 0.63, 0.3044], ["H", "1a", 0.1271, 0.8703, 0.6398], ["H", "1a", 0.1652, 0.3113, 0.6815], ["H", "1a", 0.5654, 0.2275, 0.4782], ["H", "1a", 0.7156, 0.4057, 0.8189], ["I", "1a", 0.2992, 0.5148, 0.8151], ["I", "1a", 0.4918, 0.1343, 0.2321], ["I", "1a", 0.5409, 0.9434, 0.8007], ["I", "1a", 0.7482, 0.6876, 0.4878], ["I", "1a", 0.7844, 0.5016, 0.0652], ["I", "1a", 0.9771, 0.1483, 0.4664], ["O", "1a", 0.0022, 0.5773, 0.0563], ["O", "1a", 0.0472, 0.355, 0.5002], ["O", "1a", 0.1034, 0.0015, 0.6488], ["O", "1a", 0.1792, 0.6534, 0.6457], ["O", "1a", 0.2297, 0.287, 0.7861], ["O", "1a", 0.2734, 0.0584, 0.2426], ["O", "1a", 0.3763, 0.7886, 0.9009], ["O", "1a", 0.4482, 0.2426, 0.4249], ["O", "1a", 0.4534, 0.3532, 0.0944], ["O", "1a", 0.5212, 0.4798, 0.7162], ["O", "1a", 0.5509, 0.851, 0.4999], ["O", "1a", 0.5955, 0.0179, 0.985], ["O", "1a", 0.6788, 0.6124, 0.308], ["O", "1a", 0.7409, 0.7832, 0.7954], ["O", "1a", 0.7581, 0.1626, 0.5759], ["O", "1a", 0.8251, 0.2812, 0.2043], ["O", "1a", 0.8308, 0.3875, 0.8754], ["O", "1a", 0.9103, 0.8381, 0.3819]], "relaxed_in": "r²SCAN", "starting_structure": "a measured one from the Crystallography Open Database", "slab": {"atoms": 90, "thickness_A": 24.1, "surface_cell": {"a": 7.48, "b": 7.59, "gamma": 82.8}}}, "values": {"mean_surface_energy_J_per_m2": 0.26, "ionisation_energy_eV": [7.35, 7.45], "electron_affinity_eV": [3.36, 3.47], "ionisation_energy_hse06_eV": [7.95, 8.04], "electron_affinity_hse06_eV": [3.11, 3.19], "empty_surface_states_below_conduction_bottom_eV": 0.14, "mean_tensile_surface_stress_averaged_over_directions_N_per_m": 0.1, "outer_atoms_move_out_from_slab_middle_A": [{"O": 0.17}, {"H": -0.19, "O": 0.03}]}, "ground_state": {"method": "r²SCAN", "program": "dft", "energy_above_hull_meV_per_atom": 0, "magnetic_order": "none"}, "notes_on_the_results": {"notes": ["Relaxing moves H atoms by up to 1.9 Å, so the values are of a face that has rearranged, and may no longer end as it was cut.", "Another cut of this face gives 0.33 J/m², as the mean of its two sides."]}, "run_times": {"this_property": ["The learned potential PET-OMat, first guess at the structure, which DFT may not use (30 atoms): 16 s on 4 vCPUs (AMD EPYC).", "The learned potential PET-OMat, screening and relaxations of candidate slabs, 6 runs: from 3.6 min (at most 128 atoms, 1 face) to 21 min (at most 128 atoms, 13 faces) on 16 vCPUs (AMD EPYC), summing to 50 min.", "r²SCAN single point, 27 runs: from 10 s (30 atoms, 3×3×3 k-mesh) to 11 min (180 atoms, 28 k-points, cell with vacuum) on 16 vCPUs, summing to 52 min.", "r²SCAN relaxation in a fixed cell, 4 runs (9 k-points, cell with vacuum): from 57 s (60 atoms, 10 steps) to 2.3 min (90 atoms, 11 steps) on 16 vCPUs (AMD EPYC), summing to 7.3 min.", "r²SCAN single point with band energies, 3 runs: from 11 s (30 atoms, 3×3×3 k-mesh, bands at 1 k-point) to 1.7 min (90 atoms, 9 k-points, bands at 20 k-points, cell with vacuum) on 16 vCPUs (AMD EPYC), summing to 3.3 min.", "r²SCAN single point with band energies (30 atoms, 18 k-points, bands at 1 k-point): 25 s on 4 vCPUs (AMD EPYC).", "HSE06 single point with band energies (30 atoms, 18 k-points, bands at 4 k-points): 58 s on 16 vCPUs (AMD EPYC).", "HSE06 single point, 2 runs (60 atoms, 4 k-points, cell with vacuum): 47 to 62 s each on 16 vCPUs (AMD EPYC).", "Together these used 31 vCPU-hours.", "These runs were for 10 cuts of its faces together."]}}